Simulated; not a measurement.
{"material": "amorphous B₀.₉Zn₀.₁O₁.₄₅ on Si", "family": "amorphous insulators on silicon, germanium and other cubic channels", "design": {"channel": "Si", "host": "B", "guest": "Zn", "share": 0.1, "nitrogen": 0}, "what": "one periodic stack of amorphous B₀.₉Zn₀.₁O₁.₄₅ and Si(001), with two interfaces", "formula": "Zn6B54O103Si88", "method": "A stack is periodic, with two abrupt interfaces on Si(001), and has no native oxide, interlayer, hydrogen or fixed charge. The insulator has just enough extra anions to take the electrons of the faces' cut bonds. The insulator was melted and quenched between the faces by the learned potential PET-MAD, with every mass set to 25 u, under restraints that keep the channel whole, its back bonds free of anions, the anions apart and the film unpolarised. Then r²SCAN relaxed it for up to about eight steps at one k-point, with the channel's inner planes held, and lined up the two sides by the potentials at their atoms. The insulator's edges are medians over 6 cells of the glass alone, which PET-MAD quenched and r²SCAN relaxed. They are from PBE0 with 1/ε∞ of exact exchange, in one snapshot of PET-MAD's zero-point and 300 K vibrations. The channel's edges are HSE06's at r²SCAN's lattice, with the valence edge raised as spin–orbit coupling raises r²SCAN's. The code is our DFT code, but for the channel's lattice and spin–orbit shift and the glass's ε∞, which are VASP's.", "check_against_measurements": {"summary": "This method failed its check, against internal photoemission from one group on 12 channels and photoemission from seven groups on silicon. Between channels, a change in the insulator's conduction edge over the channel's valence edge was 0.68 eV off (root mean square), where 0.5 was allowed and predicting no change gives 0.70. A change of insulator was 0.69 eV off for electrons, against 0.64, and 0.87 for holes, against 0.92. Without silica, both were about twice as far off as predicting no change. Against internal photoemission, the conduction edges of insulators other than silica lay 0.5 eV too low on silicon, on average, and 0.5 eV too high on germanium. Barriers for holes were 0.7 eV too high on average, and Al₂O₃'s and HfO₂'s on silicon 0.9 to 2.3 eV too high. Nine of the alloy channels weren't compared, SiGe among them. The channel's gap, which the barrier for electrons subtracts, is unchecked, as are the density, the permittivity and the bonds.", "properties": {}}, "caveats": ["The potential feels no long-range field, and it sets where the ions near the interface end up, and so the interface's dipole. Melting eight pairs again in r²SCAN moved their mean barriers by up to 0.7 eV, and the standard errors leave that out.", "A stack has a gap if r²SCAN gives it over 0.3 eV at its one k-point. The others are averaged in, and the mean is unsound if they are the majority.", "By our own rule, a cell is partly crystallised if its cations' strongest Bragg peak is over half a perfect crystal's. Glassy ones have 0.15 to 0.4 of it, and some lie between.", "The hybrid's gaps of these glasses can miss those of real films by about 2 eV either way. Silica's is 9.9 eV against a measured 8.9 (Afanas'ev and Stesmans, 2000)."], "this_stack": {"electron_barrier_ev": 3.367, "hole_barrier_ev": 4.828, "r2scan_gap_at_one_k_point_ev": 1.305}, "mean_of_all_stacks": {"electron_barrier_ev": 3.129, "hole_barrier_ev": 5.066, "percent_with_a_gap": 90.0}, "partly_crystallised": false, "strongest_bragg_peak_of_the_cations": 0.15, "mean_atom_of_the_channel_faces": {"bonds_to_insulator_anions": 2.0, "bonds_to_insulator_cations": 0.0, "bonds_along_the_face": 0.0, "share_with_under_four_bonds": 0.0}, "largest_force_left_ev_angstrom": 0.315, "quench_ps": 13.8, "structure_from_learned_potential": {"lattice_angstrom": [[10.88, 0.0, 0.0], [0.0, 10.88, 0.0], [0.0, 0.0, 34.595]], "sites_fractional": [["Si", 0.9859, 0.9639, 0.3961], ["Si", 0.2726, 0.2619, 0.3913], ["Si", 0.9793, 0.4793, 0.3907], ["Si", 0.2751, 0.7658, 0.393], ["Si", 0.4718, 0.9789, 0.3899], ["Si", 0.7738, 0.2722, 0.3915], ["Si", 0.4779, 0.471, 0.3908], ["Si", 0.7749, 0.7647, 0.3919], ["Si", 0.1254, 0.3704, 0.3542], ["Si", 0.3708, 0.1202, 0.351], ["Si", 0.1265, 0.8671, 0.3545], ["Si", 0.3772, 0.6217, 0.354], ["Si", 0.6256, 0.3702, 0.3527], ["Si", 0.8818, 0.1188, 0.3575], ["Si", 0.6259, 0.8728, 0.3556], ["Si", 0.8774, 0.6243, 0.3521], ["Si", 0.0002, 0.2453, 0.3155], ["Si", 0.2436, 0.9968, 0.3139], ["Si", 0.0019, 0.7482, 0.3138], ["Si", 0.2478, 0.4996, 0.315], ["Si", 0.4995, 0.2467, 0.3138], ["Si", 0.7503, 0.0008, 0.3163], ["Si", 0.5025, 0.7484, 0.3151], ["Si", 0.7478, 0.5003, 0.3142], ["Si", 0.125, 0.125, 0.2752], ["Si", 0.375, 0.375, 0.2752], ["Si", 0.125, 0.625, 0.2752], ["Si", 0.375, 0.875, 0.2752], ["Si", 0.625, 0.125, 0.2752], ["Si", 0.875, 0.375, 0.2752], ["Si", 0.625, 0.625, 0.2752], ["Si", 0.875, 0.875, 0.2752], ["Si", 0.0, 0.0, 0.2359], ["Si", 0.25, 0.25, 0.2359], ["Si", 0.0, 0.5, 0.2359], ["Si", 0.25, 0.75, 0.2359], ["Si", 0.5, 0.0, 0.2359], ["Si", 0.75, 0.25, 0.2359], ["Si", 0.5, 0.5, 0.2359], ["Si", 0.75, 0.75, 0.2359], ["Si", 0.125, 0.375, 0.1966], ["Si", 0.375, 0.125, 0.1966], ["Si", 0.125, 0.875, 0.1966], ["Si", 0.375, 0.625, 0.1966], ["Si", 0.625, 0.375, 0.1966], ["Si", 0.875, 0.125, 0.1966], ["Si", 0.625, 0.875, 0.1966], ["Si", 0.875, 0.625, 0.1966], ["Si", 0.0, 0.25, 0.1572], ["Si", 0.25, 0.0, 0.1572], ["Si", 0.0, 0.75, 0.1572], ["Si", 0.25, 0.5, 0.1572], ["Si", 0.5, 0.25, 0.1572], ["Si", 0.75, 0.0, 0.1572], ["Si", 0.5, 0.75, 0.1572], ["Si", 0.75, 0.5, 0.1572], ["Si", 0.125, 0.125, 0.1179], ["Si", 0.375, 0.375, 0.1179], ["Si", 0.125, 0.625, 0.1179], ["Si", 0.375, 0.875, 0.1179], ["Si", 0.625, 0.125, 0.1179], ["Si", 0.875, 0.375, 0.1179], ["Si", 0.625, 0.625, 0.1179], ["Si", 0.875, 0.875, 0.1179], ["Si", 0.0073, 0.9985, 0.0784], ["Si", 0.2518, 0.2498, 0.0753], ["Si", 0.0012, 0.5061, 0.0779], ["Si", 0.2483, 0.748, 0.0766], ["Si", 0.4974, 0.9995, 0.0796], ["Si", 0.7523, 0.248, 0.0812], ["Si", 0.5017, 0.4966, 0.0772], ["Si", 0.7468, 0.749, 0.0801], ["Si", 0.1301, 0.3892, 0.0372], ["Si", 0.3816, 0.1164, 0.0362], ["Si", 0.1221, 0.8726, 0.0354], ["Si", 0.3814, 0.627, 0.0374], ["Si", 0.6265, 0.3594, 0.0403], ["Si", 0.8839, 0.1328, 0.0427], ["Si", 0.6202, 0.871, 0.0418], ["Si", 0.8694, 0.6316, 0.0395], ["Si", 0.9771, 0.2856, 0.0032], ["Si", 0.2781, 0.9689, 0.9972], ["Si", 0.9482, 0.7914, 0.9994], ["Si", 0.2707, 0.4995, 0.9955], ["Si", 0.5486, 0.1985, 0.9991], ["Si", 0.7529, 0.0016, 0.0101], ["Si", 0.4898, 0.7671, 0.9971], ["Si", 0.7642, 0.4774, 0.0053], ["O", 0.0482, 0.9608, 0.5639], ["B", 0.5649, 0.7765, 0.5603], ["O", 0.0337, 0.2261, 0.661], ["O", 0.3765, 0.9538, 0.7997], ["B", 0.9222, 0.3847, 0.8909], ["O", 0.9399, 0.1815, 0.7851], ["B", 0.2539, 0.6506, 0.4668], ["O", 0.1959, 0.9928, 0.4903], ["O", 0.1656, 0.6443, 0.6465], ["Zn", 0.9771, 0.1068, 0.8469], ["O", 0.9804, 0.5718, 0.5931], ["O", 0.3651, 0.1696, 0.8547], ["B", 0.4403, 0.4211, 0.7747], ["B", 0.4626, 0.0957, 0.6366], ["O", 0.3026, 0.9572, 0.6937], ["O", 0.5349, 0.3433, 0.7653], ["O", 0.1164, 0.6728, 0.9073], ["O", 0.2328, 0.2027, 0.433], ["B", 0.2272, 0.6287, 0.9214], ["B", 0.373, 0.076, 0.5726], ["O", 0.0755, 0.3924, 0.7036], ["B", 0.229, 0.09, 0.5132], ["B", 0.7207, 0.0151, 0.7033], ["B", 0.638, 0.2401, 0.4624], ["B", 0.4065, 0.6685, 0.5214], ["B", 0.8133, 0.0592, 0.5668], ["B", 0.789, 0.6954, 0.5331], ["B", 0.2346, 0.4782, 0.5841], ["O", 0.0645, 0.6182, 0.7053], ["O", 0.5749, 0.1154, 0.6192], ["O", 0.8036, 0.9514, 0.7928], ["B", 0.4674, 0.9877, 0.7736], ["B", 0.063, 0.7618, 0.9296], ["B", 0.0497, 0.1037, 0.6621], ["O", 0.1426, 0.1525, 0.8369], ["O", 0.8246, 0.449, 0.9058], ["B", 0.2174, 0.6915, 0.6123], ["B", 0.1131, 0.477, 0.4564], ["O", 0.6815, 0.6207, 0.9087], ["O", 0.4572, 0.1019, 0.6751], ["B", 0.0276, 0.3478, 0.67], ["O", 0.4878, 0.0879, 0.5568], ["O", 0.3288, 0.4101, 0.5696], ["O", 0.1332, 0.4179, 0.5982], ["O", 0.7283, 0.683, 0.4281], ["O", 0.0398, 0.2256, 0.965], ["O", 0.7574, 0.8909, 0.6231], ["O", 0.5315, 0.521, 0.4319], ["B", 0.0284, 0.4718, 0.6119], ["O", 0.105, 0.353, 0.4606], ["B", 0.0859, 0.9635, 0.474], ["O", 0.9332, 0.9399, 0.8474], ["B", 0.6873, 0.7852, 0.6154], ["O", 0.0579, 0.0872, 0.9133], ["B", 0.1031, 0.5065, 0.719], ["O", 0.0981, 0.8801, 0.9249], ["O", 0.7941, 0.054, 0.6721], ["O", 0.3824, 0.8663, 0.9835], ["O", 0.808, 0.7117, 0.4913], ["O", 0.2014, 0.2071, 0.5012], ["O", 0.3651, 0.3898, 0.9837], ["O", 0.5091, 0.0633, 0.4267], ["O", 0.4296, 0.7494, 0.7906], ["Zn", 0.2455, 0.9188, 0.6449], ["O", 0.3737, 0.3684, 0.4016], ["O", 0.9998, 0.425, 0.8634], ["B", 0.0417, 0.4874, 0.8317], ["O", 0.8722, 0.3803, 0.4019], ["O", 0.7, 0.1042, 0.5633], ["B", 0.8321, 0.2284, 0.7965], ["B", 0.6319, 0.3158, 0.7882], ["O", 0.9011, 0.0949, 0.5922], ["B", 0.2128, 0.4433, 0.7823], ["O", 0.6559, 0.0956, 0.9876], ["O", 0.4691, 0.5437, 0.7762], ["O", 0.9723, 0.4268, 0.6439], ["O", 0.8757, 0.8668, 0.4066], ["O", 0.035, 0.5349, 0.4311], ["B", 0.1246, 0.9983, 0.9329], ["O", 0.3366, 0.7045, 0.4903], ["O", 0.0223, 0.8883, 0.7423], ["O", 0.559, 0.713, 0.9583], ["O", 0.5726, 0.8088, 0.598], ["O", 0.72, 0.2259, 0.4324], ["B", 0.6916, 0.242, 0.8519], ["O", 0.6497, 0.2079, 0.8856], ["Zn", 0.7399, 0.8939, 0.4999], ["B", 0.105, 0.6954, 0.6772], ["O", 0.2741, 0.0719, 0.5494], ["B", 0.4379, 0.4701, 0.5603], ["O", 0.2436, 0.8077, 0.6055], ["O", 0.4491, 0.0386, 0.739], ["O", 0.0864, 0.8222, 0.6782], ["O", 0.9827, 0.7277, 0.958], ["O", 0.0583, 0.993, 0.4366], ["O", 0.7951, 0.5811, 0.8526], ["O", 0.6146, 0.3115, 0.8276], ["B", 0.9009, 0.6246, 0.5695], ["Zn", 0.4837, 0.2594, 0.8844], ["O", 0.6572, 0.9171, 0.6863], ["O", 0.174, 0.509, 0.7513], ["O", 0.2262, 0.5756, 0.9575], ["O", 0.3613, 0.0683, 0.6128], ["O", 0.8469, 0.7587, 0.8188], ["O", 0.0481, 0.0357, 0.6948], ["Zn", 0.6602, 0.5488, 0.593], ["O", 0.6823, 0.5386, 0.9715], ["B", 0.2538, 0.1619, 0.8459], ["B", 0.7002, 0.9847, 0.7736], ["B", 0.4296, 0.6294, 0.8015], ["O", 0.5003, 0.2454, 0.9574], ["O", 0.2469, 0.6035, 0.5846], ["B", 0.015, 0.197, 0.9278], ["O", 0.7964, 0.5718, 0.5512], ["O", 0.5863, 0.9691, 0.7878], ["O", 0.8085, 0.2129, 0.8364], ["B", 0.6025, 0.4686, 0.46], ["O", 0.8998, 0.741, 0.5538], ["O", 0.8711, 0.3832, 0.9892], ["B", 0.7683, 0.5505, 0.8895], ["O", 0.341, 0.8063, 0.8512], ["O", 0.6909, 0.537, 0.4775], ["B", 0.3518, 0.6859, 0.8634], ["O", 0.3744, 0.873, 0.4035], ["O", 0.4562, 0.764, 0.5421], ["O", 0.7458, 0.285, 0.7736], ["O", 0.3234, 0.3811, 0.7812], ["O", 0.8468, 0.9745, 0.5377], ["B", 0.7361, 0.9516, 0.6559], ["O", 0.5865, 0.3496, 0.4715], ["O", 0.2221, 0.7072, 0.4326], ["O", 0.7285, 0.6732, 0.6221], ["O", 0.6323, 0.925, 0.4613], ["O", 0.5385, 0.4447, 0.5808], ["B", 0.1822, 0.2545, 0.4653], ["O", 0.9857, 0.5911, 0.818], ["B", 0.8627, 0.8824, 0.8222], ["O", 0.6744, 0.7646, 0.5393], ["B", 0.9704, 0.9341, 0.5345], ["B", 0.7417, 0.6445, 0.4651], ["O", 0.9979, 0.9074, 0.4967], ["O", 0.2148, 0.0298, 0.9584], ["O", 0.3901, 0.5969, 0.8379], ["B", 0.6411, 0.6241, 0.9461], ["O", 0.3913, 0.3717, 0.9145], ["O", 0.2, 0.5407, 0.4764], ["B", 0.8783, 0.6452, 0.8306], ["B", 0.0111, 0.0321, 0.5948], ["B", 0.5845, 0.0365, 0.4577], ["O", 0.9456, 0.2658, 0.9037], ["O", 0.3304, 0.6483, 0.9007], ["B", 0.5874, 0.1044, 0.5803], ["B", 0.3965, 0.0286, 0.7025], ["O", 0.1461, 0.4396, 0.8156], ["O", 0.849, 0.903, 0.9882], ["O", 0.7286, 0.0497, 0.74], ["Zn", 0.9624, 0.0346, 0.7603], ["O", 0.6073, 0.1358, 0.4818], ["B", 0.381, 0.8384, 0.8144], ["B", 0.0545, 0.9096, 0.706], ["O", 0.4354, 0.5493, 0.5284], ["O", 0.0799, 0.0406, 0.6274], ["B", 0.4157, 0.34, 0.9503]]}, "structure_after_r2scan": {"lattice_angstrom": [[10.88, 0.0, 0.0], [0.0, 10.88, 0.0], [0.0, 0.0, 34.595]], "sites_fractional": [["Si", 0.9785, 0.9678, 0.3976], ["Si", 0.2707, 0.2653, 0.3915], ["Si", 0.9755, 0.4832, 0.3907], ["Si", 0.2743, 0.7691, 0.3923], ["Si", 0.4711, 0.9805, 0.3906], ["Si", 0.7731, 0.2753, 0.3917], ["Si", 0.4747, 0.4741, 0.3909], ["Si", 0.7727, 0.7672, 0.3902], ["Si", 0.1231, 0.3734, 0.3549], ["Si", 0.3701, 0.1223, 0.3519], ["Si", 0.123, 0.8719, 0.3561], ["Si", 0.376, 0.6244, 0.3537], ["Si", 0.6238, 0.3728, 0.3535], ["Si", 0.8798, 0.1216, 0.3578], ["Si", 0.6241, 0.876, 0.3553], ["Si", 0.8772, 0.6273, 0.3514], ["Si", 0.0003, 0.2464, 0.3154], ["Si", 0.2435, 0.9978, 0.3143], ["Si", 0.0034, 0.7509, 0.3138], ["Si", 0.2478, 0.4998, 0.3149], ["Si", 0.4996, 0.2475, 0.314], ["Si", 0.7508, 0.0016, 0.316], ["Si", 0.5025, 0.7495, 0.3147], ["Si", 0.7476, 0.5005, 0.3141], ["Si", 0.125, 0.125, 0.2752], ["Si", 0.375, 0.375, 0.2752], ["Si", 0.125, 0.625, 0.2752], ["Si", 0.375, 0.875, 0.2752], ["Si", 0.625, 0.125, 0.2752], ["Si", 0.875, 0.375, 0.2752], ["Si", 0.625, 0.625, 0.2752], ["Si", 0.875, 0.875, 0.2752], ["Si", 0.0, 0.0, 0.2359], ["Si", 0.25, 0.25, 0.2359], ["Si", 0.0, 0.5, 0.2359], ["Si", 0.25, 0.75, 0.2359], ["Si", 0.5, 0.0, 0.2359], ["Si", 0.75, 0.25, 0.2359], ["Si", 0.5, 0.5, 0.2359], ["Si", 0.75, 0.75, 0.2359], ["Si", 0.125, 0.375, 0.1966], ["Si", 0.375, 0.125, 0.1966], ["Si", 0.125, 0.875, 0.1966], ["Si", 0.375, 0.625, 0.1966], ["Si", 0.625, 0.375, 0.1966], ["Si", 0.875, 0.125, 0.1966], ["Si", 0.625, 0.875, 0.1966], ["Si", 0.875, 0.625, 0.1966], ["Si", 0.0, 0.25, 0.1572], ["Si", 0.25, 0.0, 0.1572], ["Si", 0.0, 0.75, 0.1572], ["Si", 0.25, 0.5, 0.1572], ["Si", 0.5, 0.25, 0.1572], ["Si", 0.75, 0.0, 0.1572], ["Si", 0.5, 0.75, 0.1572], ["Si", 0.75, 0.5, 0.1572], ["Si", 0.125, 0.125, 0.1179], ["Si", 0.375, 0.375, 0.1179], ["Si", 0.125, 0.625, 0.1179], ["Si", 0.375, 0.875, 0.1179], ["Si", 0.625, 0.125, 0.1179], ["Si", 0.875, 0.375, 0.1179], ["Si", 0.625, 0.625, 0.1179], ["Si", 0.875, 0.875, 0.1179], ["Si", 0.0048, 0.0018, 0.0783], ["Si", 0.2507, 0.2511, 0.0754], ["Si", 0.0005, 0.5057, 0.078], ["Si", 0.2465, 0.7504, 0.077], ["Si", 0.4962, 0.0005, 0.0798], ["Si", 0.7508, 0.2496, 0.0807], ["Si", 0.5005, 0.4971, 0.0776], ["Si", 0.7455, 0.7502, 0.0803], ["Si", 0.1262, 0.3873, 0.0365], ["Si", 0.3804, 0.1186, 0.0365], ["Si", 0.1194, 0.8758, 0.0357], ["Si", 0.379, 0.6281, 0.0384], ["Si", 0.6228, 0.3606, 0.04], ["Si", 0.8817, 0.1344, 0.0417], ["Si", 0.6183, 0.8722, 0.0422], ["Si", 0.8688, 0.6324, 0.0403], ["Si", 0.971, 0.288, 0.0016], ["Si", 0.2765, 0.9718, 0.9979], ["Si", 0.9463, 0.7925, 0.0006], ["Si", 0.2669, 0.5011, 0.9971], ["Si", 0.546, 0.1994, 0.9988], ["Si", 0.7499, 0.0023, 0.01], ["Si", 0.4856, 0.7694, 0.9985], ["Si", 0.7606, 0.4813, 0.0066], ["O", 0.0223, 0.9436, 0.568], ["B", 0.5726, 0.7487, 0.5595], ["O", 0.0014, 0.2496, 0.6536], ["O", 0.35, 0.9325, 0.8009], ["B", 0.9192, 0.3964, 0.8879], ["O", 0.8893, 0.1902, 0.7801], ["B", 0.2479, 0.6589, 0.4669], ["O", 0.156, 0.0113, 0.4987], ["O", 0.1686, 0.6733, 0.6471], ["Zn", 0.9416, 0.1554, 0.8413], ["O", 0.0277, 0.6027, 0.5823], ["O", 0.3295, 0.1826, 0.8449], ["B", 0.395, 0.4177, 0.7639], ["B", 0.4547, 0.094, 0.6384], ["O", 0.2665, 0.9882, 0.6943], ["O", 0.476, 0.3273, 0.7527], ["O", 0.1431, 0.716, 0.9115], ["O", 0.2316, 0.2078, 0.4339], ["B", 0.2314, 0.6359, 0.9244], ["B", 0.3535, 0.1084, 0.5755], ["O", 0.0356, 0.4206, 0.6941], ["B", 0.205, 0.1105, 0.5174], ["B", 0.6879, 0.9797, 0.7038], ["B", 0.6384, 0.2387, 0.4619], ["B", 0.4099, 0.6744, 0.5187], ["B", 0.791, 0.056, 0.5658], ["B", 0.7923, 0.6921, 0.5276], ["B", 0.2756, 0.5021, 0.5898], ["O", 0.0232, 0.6458, 0.6954], ["O", 0.5653, 0.0999, 0.6195], ["O", 0.7774, 0.948, 0.796], ["B", 0.4399, 0.9743, 0.7759], ["B", 0.066, 0.7843, 0.9339], ["B", 0.0244, 0.1286, 0.6565], ["O", 0.1068, 0.1891, 0.8262], ["O", 0.8204, 0.4533, 0.9045], ["B", 0.2437, 0.7167, 0.6166], ["B", 0.1059, 0.4889, 0.456], ["O", 0.6725, 0.6221, 0.9093], ["O", 0.4564, 0.0851, 0.6772], ["B", 0.0034, 0.3732, 0.6591], ["O", 0.4656, 0.1286, 0.559], ["O", 0.3632, 0.4287, 0.574], ["O", 0.1676, 0.447, 0.6015], ["O", 0.7209, 0.6803, 0.425], ["O", 0.0242, 0.2369, 0.9607], ["O", 0.7467, 0.8471, 0.6269], ["O", 0.5244, 0.5244, 0.4326], ["B", 0.0556, 0.5002, 0.6047], ["O", 0.1037, 0.3643, 0.4582], ["B", 0.0554, 0.9767, 0.4782], ["O", 0.8961, 0.9933, 0.8517], ["B", 0.6931, 0.735, 0.6161], ["O", 0.082, 0.11, 0.9096], ["B", 0.0562, 0.534, 0.7105], ["O", 0.0665, 0.9084, 0.9306], ["O", 0.7615, 0.0184, 0.6729], ["O", 0.378, 0.8669, 0.9841], ["O", 0.8097, 0.7096, 0.4867], ["O", 0.1948, 0.2253, 0.5018], ["O", 0.3634, 0.3933, 0.985], ["O", 0.5076, 0.0603, 0.4286], ["O", 0.4158, 0.7327, 0.7907], ["Zn", 0.2207, 0.9554, 0.6428], ["O", 0.3705, 0.3723, 0.4023], ["O", 0.9986, 0.4488, 0.8627], ["B", 0.0311, 0.5176, 0.8311], ["O", 0.8692, 0.3849, 0.4034], ["O", 0.6817, 0.1129, 0.5623], ["B", 0.7801, 0.241, 0.7888], ["B", 0.5743, 0.306, 0.7762], ["O", 0.881, 0.0959, 0.5906], ["B", 0.1688, 0.4703, 0.7734], ["O", 0.6532, 0.0967, 0.9871], ["O", 0.4461, 0.5288, 0.773], ["O", 0.9707, 0.4502, 0.6288], ["O", 0.869, 0.8686, 0.4096], ["O", 0.0264, 0.5457, 0.4311], ["B", 0.1264, 0.0167, 0.9331], ["O", 0.3312, 0.7133, 0.4903], ["O", 0.9688, 0.904, 0.7323], ["O", 0.5519, 0.7152, 0.959], ["O", 0.5772, 0.746, 0.5987], ["O", 0.7237, 0.223, 0.4329], ["B", 0.6421, 0.2778, 0.8428], ["O", 0.6076, 0.2563, 0.8783], ["Zn", 0.7873, 0.8988, 0.4841], ["B", 0.0843, 0.7241, 0.6715], ["O", 0.2511, 0.0971, 0.554], ["B", 0.4644, 0.4723, 0.5537], ["O", 0.2661, 0.8328, 0.609], ["O", 0.4245, 0.0282, 0.7415], ["O", 0.0616, 0.8504, 0.671], ["O", 0.9882, 0.729, 0.9594], ["O", 0.0386, 0.0046, 0.44], ["O", 0.7824, 0.5851, 0.8521], ["O", 0.5573, 0.3183, 0.8152], ["B", 0.9342, 0.6426, 0.5615], ["Zn", 0.4358, 0.2637, 0.881], ["O", 0.6308, 0.8765, 0.688], ["O", 0.1064, 0.5356, 0.7464], ["O", 0.2197, 0.5803, 0.9597], ["O", 0.3467, 0.0943, 0.616], ["O", 0.8364, 0.7879, 0.8376], ["O", 0.014, 0.0616, 0.6892], ["Zn", 0.701, 0.5151, 0.5839], ["O", 0.6812, 0.5455, 0.9726], ["B", 0.2172, 0.1861, 0.8366], ["B", 0.6721, 0.9702, 0.7765], ["B", 0.4204, 0.6117, 0.8008], ["O", 0.492, 0.2452, 0.9573], ["O", 0.2977, 0.624, 0.5945], ["B", 0.0183, 0.2092, 0.9228], ["O", 0.8382, 0.5763, 0.5452], ["O", 0.5587, 0.9587, 0.7912], ["O", 0.7629, 0.2581, 0.8287], ["B", 0.5988, 0.4678, 0.4589], ["O", 0.9087, 0.7616, 0.5472], ["O", 0.866, 0.3884, 0.9893], ["B", 0.7579, 0.5538, 0.8896], ["O", 0.3317, 0.781, 0.8524], ["O", 0.692, 0.5341, 0.4755], ["B", 0.3514, 0.6609, 0.8642], ["O", 0.3739, 0.8744, 0.4043], ["O", 0.4656, 0.7639, 0.5399], ["O", 0.688, 0.2688, 0.763], ["O", 0.2711, 0.402, 0.764], ["O", 0.8165, 0.9578, 0.5422], ["B", 0.7122, 0.9097, 0.6579], ["O", 0.584, 0.3481, 0.4691], ["O", 0.2201, 0.7101, 0.4319], ["O", 0.7534, 0.63, 0.6194], ["O", 0.6407, 0.9254, 0.4614], ["O", 0.5775, 0.4309, 0.5621], ["B", 0.1788, 0.2657, 0.4648], ["O", 0.9738, 0.6253, 0.8216], ["B", 0.8389, 0.9115, 0.8306], ["O", 0.6797, 0.7371, 0.5388], ["B", 0.9374, 0.8983, 0.5412], ["B", 0.7394, 0.6405, 0.4613], ["O", 0.9648, 0.9109, 0.498], ["O", 0.2212, 0.036, 0.9582], ["O", 0.397, 0.5764, 0.8382], ["B", 0.6351, 0.6276, 0.9473], ["O", 0.3382, 0.3383, 0.9185], ["O", 0.1878, 0.5536, 0.4781], ["B", 0.8646, 0.6685, 0.837], ["B", 0.9911, 0.0338, 0.5931], ["B", 0.5881, 0.0355, 0.4585], ["O", 0.9465, 0.2723, 0.8961], ["O", 0.3292, 0.6173, 0.9006], ["B", 0.5713, 0.1161, 0.5801], ["B", 0.3748, 0.0317, 0.7043], ["O", 0.1307, 0.4739, 0.811], ["O", 0.8449, 0.901, 0.9888], ["O", 0.6976, 0.0199, 0.7401], ["Zn", 0.9076, 0.044, 0.7542], ["O", 0.61, 0.1357, 0.4823], ["B", 0.3653, 0.8173, 0.8157], ["B", 0.0159, 0.9337, 0.6984], ["O", 0.4402, 0.5533, 0.5233], ["O", 0.0674, 0.0641, 0.6235], ["B", 0.3941, 0.327, 0.9521]]}, "definitions": "The barrier for holes is the channel's valence edge less the insulator's, and that for electrons is the insulator's conduction edge less the channel's. By our own rule, the glass's valence edge passes over one filled level for every 20 anions, which in oxides usually puts it 0.2 to 0.7 eV under the highest, and with nitrogen can put it further. Its conduction edge passes over up to as many empty levels that are spread over fewer than ten atoms.", "run_times": ["r²SCAN and HSE06 on the channel's crystal in our DFT code (8 atoms): 26 s on 16 vCPUs (Intel Xeon).", "melt, quench and vibrations of the glass with PET-MAD, 6 runs (130 atoms): 3,396 to 3,554 s each on 4 vCPUs (AMD EPYC).", "r²SCAN relaxation of the glass in our DFT code, 6 runs (130 atoms): 286 to 789 s each on 16 vCPUs (AMD EPYC).", "levels of the glass in our DFT code, once with HSE06 and twice with dielectric-dependent PBE0, 6 runs (130 atoms): 367 to 779 s each on 16 vCPUs (AMD EPYC, Intel Xeon).", "melt and quench of the insulator on the channel with PET-MAD, 10 runs (251 atoms): 706 to 3,174 s each on 16 vCPUs (AMD EPYC, Intel Xeon).", "r²SCAN relaxation of the stack in our DFT code, 10 runs (251 atoms): 131 to 275 s each on 16 vCPUs (AMD EPYC, Intel Xeon)."]}